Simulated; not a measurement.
{"formula": "Sr2HfTiO6", "space_group": "Fm-3m", "property": "band gap under pressure", "method": {"name": "r²SCAN, from cells of slightly less and more volume with the shape and atoms relaxed, at 0 K", "program": "dft", "known_error": "In our tests of r²SCAN on nine mostly stiff crystals without moments, the gap's dE/d ln V was on average 1.0 eV from the measured one and its dE/dP 7 meV per GPa, though a soft crystal's error per GPa can be many times that."}, "notes": ["The slopes leave out spin–orbit coupling, which can change them.", "The remaining notes are on the crystal's structure and ground state.", "In a wide-gap oxide of Ti, V, Nb, Ta, Mo or W, the gap in r²SCAN is typically 0 to 15% below the measured edge of absorption, by our tests."], "values": {"gap_slope_with_pressure_meV_per_GPa": 16.6, "gap_slope_with_log_volume_eV": -3.01, "least_direct_gap_slope_with_log_volume_eV": -3.01, "hydrostatic_bulk_modulus_GPa": 182}, "structure": {"cell": {"a": 8.02}, "sites": [["Sr", "8c", 0.25, 0.25, 0.25], ["Hf", "4a", 0, 0, 0], ["Ti", "4b", 0.5, 0.5, 0.5], ["O", "24e", 0.2565, 0, 0]], "relaxed_in": "r²SCAN", "starting_structure": "a calculated one from the Alexandria database"}, "ground_state": {"method": "r²SCAN", "program": "dft", "energy_above_hull_meV_per_atom": 23, "band_gap_eV": 3.01, "band_gap_with_spin_orbit_eV": 2.97, "magnetic_order": "none"}, "notes_on_the_results": {"notes": ["With 2% less and more volume (steps of 0.02 in ln V), and the shape and atoms relaxed, the pressure changes by +3.79 and −3.48 GPa, which is a bulk modulus of 182 GPa.", "The r²SCAN gap changes by +60 meV when squeezed and by −61 meV when stretched, so dE/d ln V is −3.01 eV and dE/dP is 16.6 meV per GPa.", "The gap stays direct, so the least direct gap has nearly the same slope."]}, "run_times": {"this_property": ["r²SCAN relaxation in a fixed cell, 3 runs (10 atoms, 7×7×7 k-mesh): from 10 s (1 step) to 15 s (3 steps) on 4 vCPUs (AMD EPYC), summing to 37 s.", "r²SCAN single point with band energies, 3 runs (10 atoms, 4×4×4 k-mesh, bands at 22 k-points): 7 s each on 4 vCPUs (AMD EPYC), summing to 21 s.", "Together these used 3.9 vCPU-minutes."]}}